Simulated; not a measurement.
{"formula": "LaScAgGa", "space_group": "F-43m", "property": "plasma frequency and Fermi velocity", "method": {"name": "r²SCAN", "program": "The DFT code and BoltzTraP2 26.3.1", "known_error": "In our tests on 28 metals, its plasma frequencies missed the measured ones by 13% in the median and were mostly too high, most of all in the magnets Fe and FeSn, at 1.7 and 2.6 times the measured."}, "notes": ["BoltzTraP2 interpolated the bands from 511 irreducible k-points. The sums over the Fermi surface are at 300 K, without spin–orbit coupling. The plasma frequency is Drude's, unscreened. All electrons are taken to have one mean free path λ, which isn't calculated. Correlations that make electrons heavier are left out."], "structure": {"cell": {"a": 7.241}, "sites": [["La", "4a", 0, 0, 0], ["Sc", "4b", 0.5, 0.5, 0.5], ["Ag", "4c", 0.25, 0.25, 0.25], ["Ga", "4d", 0.75, 0.75, 0.75]], "relaxed_in": "r²SCAN", "starting_structure": "a calculated one from the Alexandria database"}, "values": {"plasma_frequency_eV": 2.54, "rms_fermi_velocity_1e5_m_per_s": 2.75, "resistivity_times_mean_free_path_1e-16_ohm_m2": 23.3}, "ground_state": {"method": "r²SCAN", "program": "dft", "energy_above_hull_meV_per_atom": 97, "magnetic_order": "none"}, "notes_on_the_results": {"notes": ["On their own k-mesh, these sums have 0.77 states per eV and atom at the Fermi level."]}, "run_times": {"this_property": ["r²SCAN single point with band energies, 7 runs (4 atoms, 8×8×8 k-mesh): from 6 s (bands at 35 k-points) to 35 s (bands at 320 k-points) on 4 vCPUs, summing to 1.9 min.", "BoltzTraP2, band interpolation and Boltzmann transport, 4 runs (4 atoms): from 5 s (3 bands, 35 irreducible k-points) to 12 s (4 bands, 511 irreducible k-points) on 4 vCPUs (AMD EPYC), summing to 30 s.", "Together these used 9.5 vCPU-minutes."]}}